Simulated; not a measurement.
{"formula": "SrAu6In2Al2", "space_group": "C2/m", "property": "electric field gradients and quadrupole couplings", "method": {"name": "r²SCAN", "program": "dft", "known_error": "These runs use's own PAW data, which differ from the ground state's."}, "notes": ["The gradients are for atoms at rest. Vzz is the tensor's principal value of largest size. A coupling is the size of eQVzz/h, for the isotope's tabulated quadrupole moment Q (Stone, IAEA, INDC(NDS)-0833, 2021). A site's number counts its element's sites in the structure's order.", "Spin–orbit coupling is left out, which can move the gradients at and beside Au and In. In our tests it moved some heavy elements' by next to nothing, and Bi's in Bi₂Se₃ by over half."], "caution": "Some of these results are doubtful; see the notes after them.", "structure": {"cell": {"a": 13.383, "b": 4.263, "c": 10.048, "beta": 128.4}, "sites": [["Sr", "2a", 0, 0, 0], ["Au", "4i", 0.3173, 0, 0.3562], ["Au", "4i", 0.336, 0, 0.6747], ["Au", "4i", 0.3945, 0, 0.1511], ["In", "4i", 0.057, 0, 0.3939], ["Al", "4i", 0.2288, 0, 0.8332]], "relaxed_in": "r²SCAN", "starting_structure": "a calculated one from the Alexandria database"}, "values": {"sites": {"Sr": {"Vzz_1e21_V_per_m2": 3.24, "asymmetry": 0.17, "isotope": "87Sr", "quadrupole_coupling_size_MHz": 23.9, "highest_NQR_line_MHz": 3.98}, "Au1": {"Vzz_1e21_V_per_m2": 18.4, "asymmetry": 0.2, "Vzz_axis": "at 71° to its shortest bond (to Al)", "isotope": "197Au", "quadrupole_coupling_size_MHz": 244, "highest_NQR_line_MHz": 123}, "Au2": {"Vzz_1e21_V_per_m2": -12.9, "asymmetry": 0.58, "Vzz_axis": "at 32° to its shortest bond (to Al)", "isotope": "197Au", "quadrupole_coupling_size_MHz": 171, "highest_NQR_line_MHz": 90.3}, "Au3": {"Vzz_1e21_V_per_m2": -14.1, "asymmetry": 0.72, "Vzz_axis": "at 65° to its shortest bond (to Al)", "isotope": "197Au", "quadrupole_coupling_size_MHz": 186, "highest_NQR_line_MHz": 101}, "In": {"Vzz_1e21_V_per_m2": 8.13, "asymmetry": 0.06, "isotope": "115In", "quadrupole_coupling_size_MHz": 152, "highest_NQR_line_MHz": 25.3}, "Al": {"Vzz_1e21_V_per_m2": -0.57, "asymmetry": 0.96, "isotope": "27Al", "quadrupole_coupling_size_MHz": 2.04, "highest_NQR_line_MHz": 0.542}}}, "ground_state": {"method": "r²SCAN", "program": "dft", "energy_above_hull_meV_per_atom": 51, "magnetic_order": "none"}, "notes_on_the_results": {"notes": ["By Löwdin's projections in the DFT code, Au1's d orbitals hold 9.67 electrons, and dxy + dx²−y² − (dxz + dyz)/2 − dz² is −0.04, with z along the axis of Vzz; Au2's d orbitals hold 9.67 electrons, and dxy + dx²−y² − (dxz + dyz)/2 − dz² is +0.04, with z along the axis of Vzz; Au3's d orbitals hold 9.63 electrons, and dxy + dx²−y² − (dxz + dyz)/2 − dz² is −0.02, with z along the axis of Vzz. These counts move charge from anions to cations, so they compare only between sites with like neighbours, and to about 0.03 electron. A positive imbalance makes Vzz more positive, but uneven p orbitals, which aren't counted, often outweigh it.", "The gradient at Au1, Au2 and Au3 is less sure than the known error says. Those of linear gold(I) were 11 to 38% too small, and those of square-planar gold(III) up to 1.9 mm/s off, most of all where the measured one is near zero.", "At Sr, In and Al, a coarser mesh of k-points may change the gradient by up to a quarter, or by 0.04 × 10²¹ V/m² where it is small.", "Where the asymmetry is near 1, Vzz's sign and axis say little.", "The remaining notes are on the crystal's structure and ground state.", "The crystal's relaxation moved far from the starting structure.", "The crystal's relaxation began in space group P-1 with 11 atoms in the primitive cell, and ended within 0.03 Å of the higher symmetry of space group C2/m."]}, "run_times": {"this_property": ["r²SCAN single point with electric field gradients (11 atoms, 960 k-points): 2.2 min on 16 vCPUs (Intel Xeon).", "r²SCAN single point with electric field gradients on a coarser k-mesh as a check (11 atoms, 432 k-points): 4.4 min on 4 vCPUs (Intel Xeon).", "r²SCAN single point (11 atoms, 432 k-points): 81 s on 16 vCPUs (Intel Xeon).", "Together these used 74 vCPU-minutes."]}}